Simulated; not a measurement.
{"formula": "EuPdIn4", "space_group": "Cmcm", "property": "Bader charges", "method": {"name": "r²SCAN, with Bader's analysis of the density", "program": "our DFT code", "known_error": "In our tests on over 100 crystals, our DFT code's and VASP's mean charges of an element differed by 0.01 e in the median, and by about 0.3 e at most, in perchlorates, where our DFT code's match a calculation with all the electrons."}, "notes": ["Sites are numbered by element in the order of the structure's list, and are given only where an element's atoms differ by 0.05 e or more.", "A Bader charge is not an oxidation state: in a salt it's usually smaller, and in an alloy it also counts how the atoms share the space.", "Our own script averages the atoms' charges, and gives any maximum of the density on a bond between two like atoms of a non-metal or metalloid to those atoms.", "Electrons between the atoms, as in an electride, count as an atom's unless the density has a maximum there.", "The remaining notes are on the crystal's structure and ground state.", "r²SCAN puts Eu's filled 4f levels too high, which narrows the gap of a compound of divalent Eu or closes it, and its volume can be 5% too small.", "r²SCAN can choose the wrong magnetic order in a metal."], "structure": {"cell": {"a": 4.562, "b": 17.089, "c": 7.363}, "sites": [["Eu", "4c", 0, 0.3777, 0.25], ["Pd", "4c", 0, 0.7235, 0.25], ["In", "4a", 0, 0, 0], ["In", "4c", 0, 0.5679, 0.25], ["In", "8f", 0, 0.1839, 0.0478]], "relaxed_in": "r²SCAN", "starting_structure": "a calculated one from the Materials Project"}, "values": {"mean_charges_e": {"Eu": 1.27, "Pd": -1.01, "In": -0.06}, "charges_of_unlike_sites_e": {"In1": -0.3, "In2": -0.09, "In3": 0.07}, "mean_basin_volumes_Å3": {"Eu": 21.6, "Pd": 22.2, "In": 24.9}}, "ground_state": {"method": "r²SCAN", "program": "our DFT code", "energy_above_hull_meV_per_atom": 0, "magnetic_order": "antiferromagnetic"}, "run_times": {"this_property": ["Our DFT code, r²SCAN single point with Bader charges (24 atoms, 192 k-points, spin-polarised): 2.7 min on 16 vCPUs (AMD EPYC)."]}}